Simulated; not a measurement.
{"formula": "CsRb3Na8", "space_group": "P3m1", "property": "relaxed structure and formation energy", "method": {"name": "r²SCAN", "program": "dft", "known_error": "On alloys and other crystals with few anions or none in our tests, it missed measured formation enthalpies by 0.05 eV per atom and volumes by 1.5% on average. Its competing phases and elements may have used any of our builds. Put on one zero, their energies agreed within 0.13 meV per atom in nine of ten, but about one magnetic run in fifty ended in another state."}, "notes": ["A learned potential took the relaxation's first steps, and DFT finished it. No distortion of lower symmetry was looked for, except any that an order of spins or orbitals brings, so the crystal may be unstable against one.", "The hull is built from a list of measured and predicted phases of these elements, in the same method. Most of those were relaxed by a learned potential and then loosely by DFT, which in a few left the potential's cell as it was.", "The states at the Fermi level are averaged over about 0.1 eV.", "A label such as Rb1 counts that element's sites, in the structure's order.", "The formation energy is relative to bcc Cs, bcc Rb and bcc Na.", "Our list of phases has no other structure of this formula, so none was compared."], "structure": {"cell": {"a": 7.705, "c": 12.777}, "sites": [["Cs", "1a", 0, 0, 0], ["Rb", "1a", 0, 0, 0.379], ["Rb", "1b", "1/3", "2/3", 0.4994], ["Rb", "1b", "1/3", "2/3", 0.8725], ["Na", "1c", "2/3", "1/3", 0.4359], ["Na", "1c", "2/3", "1/3", 0.9365], ["Na", "3d", 0.5008, 0.4992, 0.1906], ["Na", "3d", 0.8314, 0.1686, 0.685]], "relaxed_in": "r²SCAN", "before_relaxation": {"source": "a calculated one from the Alexandria database", "space_group": "P3m1", "cell": {"a": 7.614, "c": 12.649}, "sites": [["Cs", "1a", 0, 0, 0], ["Rb", "1a", 0, 0, 0.3774], ["Rb", "1b", "1/3", "2/3", 0.4994], ["Rb", "1b", "1/3", "2/3", 0.8717], ["Na", "1c", "2/3", "1/3", 0.4357], ["Na", "1c", "2/3", "1/3", 0.9358], ["Na", "3d", 0.5004, 0.4996, 0.1899], ["Na", "3d", 0.8323, 0.1677, 0.6847]]}}, "values": {"formation_energy_eV_per_atom": 0.003, "energy_above_hull_meV_per_atom": 5, "cohesive_energy_eV_per_atom": 0.96, "band_gap_eV": 0.0, "states_at_fermi_level_per_eV_per_atom": 0.56, "unenhanced_sommerfeld_coefficient_mJ_per_K2_per_mol_of_atoms": 1.32, "density_g_per_cm3": 1.45, "volume_Å3_per_atom": 54.74, "magnetic_order": "none", "dimensions_of_bonding": 3, "is_polar": true, "nearest_neighbours_Å": {"Na–Na": 3.81, "Rb–Na": 4.51, "Cs–Na": 4.52}, "neighbours": {"Cs": "12 Na (3 at 4.52, 6 at 4.56 and 3 at 4.61 Å) and 4 Rb (3 at 4.74 and 1 at 4.84 Å)", "Rb1": "12 Na (6 at 4.51 and 6 at 4.54 Å), 3 Rb at 4.71 Å and 1 Cs at 4.84 Å", "Rb2": "12 Na (9 at 4.52 and 3 at 4.53 Å) and 4 Rb (3 at 4.71 and 1 at 4.77 Å)", "Rb3": "12 Na (3 at 4.52, 6 at 4.54 and 3 at 4.64 Å), 3 Cs at 4.74 Å and 1 Rb at 4.77 Å", "Na1": "6 Na (3 at 3.84 and 3 at 3.87 Å) and 6 Rb (3 at 4.51 and 3 at 4.52 Å) [icosahedron]", "Na2": "6 Na (3 at 3.89 and 3 at 3.93 Å), 3 Cs at 4.52 Å and 3 Rb at 4.52 Å [icosahedron]", "Na3": "6 Na at 3.83 to 3.93 Å, 4 Rb (1 at 4.53, 2 at 4.54 and 1 at 4.64 Å) and 2 Cs at 4.56 Å [icosahedron]", "Na4": "6 Na at 3.81 to 3.90 Å, 5 Rb (1 at 4.51, 2 at 4.52 and 2 at 4.54 Å) and 1 Cs at 4.61 Å [icosahedron]"}, "lowest_mixture_of_other_formulas": [{"formula": "Na", "share_of_atoms": 0.667}, {"formula": "Rb", "share_of_atoms": 0.233}, {"formula": "Cs5Rb", "space_group": "Cmmm", "share_of_atoms": 0.1, "formation_energy_eV_per_atom": -0.018, "structure_is_from": "Alexandria"}], "energy_above_that_mixture_meV_per_atom": 5}, "notes_on_the_results": {"notes": ["The relaxed crystal is itself among the listed phases, one from Alexandria.", "No moments survive from a start with parallel spins. The first, coarse run had moments, which died in the relaxation."]}, "run_times": {"relaxation_and_ground_state": ["The learned potential PET-MAD, first guess at the structure, which DFT may not use (12 atoms): 11 s on 4 vCPUs (Intel Xeon).", "r²SCAN single point, 2 runs (12 atoms): 16 s (75 k-points, light settings) and 1.8 min (18 k-points, spin-polarised) on 4 vCPUs (Intel Xeon).", "r²SCAN single point (12 atoms, 75 k-points, spin-polarised, light settings): 22 s on 16 vCPUs (Intel Xeon).", "r²SCAN relaxation, 3 runs (12 atoms): from 16 s (196 k-points, 2 steps) to 74 s (75 k-points, spin-polarised, 4 steps) on 16 vCPUs (Intel Xeon), summing to 2.6 min.", "r²SCAN single point with band energies (12 atoms, 75 k-points, bands at 68 k-points): 40 s on 16 vCPUs (Intel Xeon).", "Together these used 68 vCPU-minutes."]}}